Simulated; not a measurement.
{"formula": "Pu2Ru2CP2", "space_group": "C2/m", "property": "relaxed structure and formation energy", "method": {"name": "r²SCAN", "program": "dft", "known_error": "On compounds of Pa to Cm in our tests, with or without rVV10, it missed over 50 measured formation enthalpies by 0.07 to 0.08 eV per atom and 147 volumes by 2.2% on average."}, "notes": ["A learned potential took the relaxation's first steps, and DFT finished it. No distortion of lower symmetry was looked for, except any that an order of spins or orbitals brings, so the crystal may be unstable against one.", "The values with spin–orbit coupling rest on a further run, with no atom moved and the spins started along c. All the others leave it out. With Pa to Cm we haven't tested the coupling's effect on the formation energy against measurement, and it can differ much between functionals and between programs.", "The hull is built from a list of measured and predicted phases of these elements, in the same method. Most of those were relaxed by a learned potential and then loosely by DFT, which in a few left the potential's cell as it was.", "In our tests the cohesive energies of 22 transition metals missed by 0.4 eV per atom on average, and a compound carries its elements' errors in proportion.", "In our tests the cohesive energies of Th to Cm missed by up to 1 eV per atom.", "The density takes Pu's mass number as 244.", "The states at the Fermi level are averaged over about 0.1 eV.", "Our list of phases has no other structure of this formula, so none was compared.", "A partly filled 5f shell has several states in r²SCAN, and a calculation can end in one that is up to 0.1 eV per atom above the lowest, with another gap and another ranking of the magnetic orders. In our tests, r²SCAN's volumes for metals with moments on plutonium ran from 6% too small to 10% too large.", "The moments on plutonium are the spins alone, without the orbital moment, which opposes the spin and is usually as large or larger. The real moments on plutonium, and their order, may be quite different, and in many such metals they vanish. With five 5f electrons plutonium's real moment is about 1 μB at most, and with six it is zero, so a larger spin here doesn't mean a larger real moment.", "Plutonium has no stable isotope, so this crystal is radioactive.", "DFT can miss strong correlation in the 5f bands of plutonium, so the real states at the Fermi level may be quite different.", "r²SCAN can give a metal moments that are too large, or that the real one lacks, and can choose the wrong order."], "structure": {"cell": {"a": 10.943, "b": 3.939, "c": 6.612, "beta": 123.96}, "sites": [["Pu", "4i", 0.4414, 0, 0.6835], ["Ru", "4i", 0.1954, 0, 0.0831], ["C", "2a", 0, 0, 0], ["P", "4i", 0.1871, 0, 0.7172]], "relaxed_in": "r²SCAN", "before_relaxation": {"source": "a calculated one from the Alexandria database", "space_group": "C2/m", "cell": {"a": 10.966, "b": 3.938, "c": 6.534, "beta": 123.59}, "sites": [["Pu", "4i", 0.4443, 0, 0.6918], ["Ru", "4i", 0.1972, 0, 0.0859], ["C", "2a", 0, 0, 0], ["P", "4i", 0.1832, 0, 0.7081]]}}, "values": {"formation_energy_eV_per_atom": -0.908, "energy_above_hull_meV_per_atom": 0, "cohesive_energy_eV_per_atom": 5.69, "band_gap_eV": 0.0, "states_at_fermi_level_per_eV_per_atom": 0.61, "unenhanced_sommerfeld_coefficient_mJ_per_K2_per_mol_of_atoms": 1.43, "density_g_per_cm3": 10.74, "volume_Å3_per_atom": 16.89, "magnetic_order": "antiferromagnetic", "kind_of_order_is_decided_in_this_method": true, "net_moment_μB_per_formula_unit": 0.0, "formation_energy_with_spin_orbit_eV_per_atom": -0.896, "band_gap_with_spin_orbit_eV": 0.0, "states_at_fermi_level_with_spin_orbit_per_eV_per_atom": 0.69, "dimensions_of_bonding": 3, "is_polar": false, "nearest_neighbours_Å": {"Ru–C": 1.89, "Ru–P": 2.32, "Pu–C": 2.68}, "neighbours": {"Pu": "2 C at 2.68 Å, 5 P (1 at 2.91, 2 at 2.95 and 2 at 3.24 Å), 6 Ru (2 at 3.22, 3 at 3.33 and 1 at 3.37 Å) and 2 Pu at 3.32 and 3.63 Å [1 more P at 3.77 Å]", "Ru": "1 C at 1.89 Å, 3 P (2 at 2.32 and 1 at 2.37 Å), 2 Ru at 2.83 Å and 6 Pu (2 at 3.22, 3 at 3.33 and 1 at 3.37 Å) [RuCP₃ tetrahedron, angles 106 to 116°]", "C": "2 Ru at 1.89 Å (180° apart) and 4 Pu at 2.68 Å", "P": "3 Ru (2 at 2.32 and 1 at 2.37 Å) and 5 Pu (1 at 2.91, 2 at 2.95 and 2 at 3.24 Å)"}, "lowest_mixture_of_other_formulas": [{"formula": "PuRu2CP", "space_group": "Cmcm", "share_of_atoms": 0.714, "formation_energy_eV_per_atom": -0.655, "structure_is_by_analogy": true}, {"formula": "PuP", "space_group": "Fm-3m", "share_of_atoms": 0.286, "formation_energy_eV_per_atom": -1.485, "structure_is_from": "the Materials Project"}], "energy_above_that_mixture_meV_per_atom": -16}, "notes_on_the_results": {"notes": ["Through its 2 C and 5 P, Pu shares faces with 3 Pu, edges with 5 Pu and 6 Ru, and corners with 6 Pu and 7 Ru. Through its 1 C and 3 P, Ru shares edges with 6 Pu and 2 Ru, and corners with 7 Pu and 3 Ru (Ru–C/P–Ru 116 to 180°).", "The formation energy is relative to distorted δ-Pu (not its usual form, antiferromagnetic in r²SCAN, unlike the real metal), hcp Ru, graphite and black P (measured enthalpies usually start from red P or else from white P, which lies higher)."]}, "run_times": {"relaxation_and_ground_state": ["The learned potential PET-OMat, first guess at the structure, which DFT may not use (7 atoms): 9 s on 4 vCPUs (Intel Xeon).", "r²SCAN single point, 6 runs (7 atoms, spin-polarised): from 13 s (72 k-points) to 37 s (288 k-points, light settings) on 4 vCPUs (AMD EPYC), summing to 2.4 min.", "r²SCAN single point, 12 runs (spin-polarised): from 12 s (14 atoms, 150 k-points, light settings) to 46 s (14 atoms, 432 k-points) on 16 vCPUs (AMD EPYC), summing to 4.6 min.", "r²SCAN relaxation, 3 runs (spin-polarised): from 65 s (14 atoms, 180 k-points, 7 steps) to 1.9 min (7 atoms, 320 k-points, 7 steps) on 16 vCPUs (AMD EPYC), summing to 4.2 min.", "r²SCAN single point with band energies (14 atoms, 432 k-points, bands at 277 k-points, spin-polarised): 67 s on 16 vCPUs (AMD EPYC).", "r²SCAN single point with density of states (14 atoms, 108 k-points, 864-point k-mesh for the density of states, spin-polarised): 35 s on 16 vCPUs (AMD EPYC).", "r²SCAN+SOC single point with density of states (14 atoms, 108 k-points, 864-point k-mesh for the density of states): 4.7 min on 16 vCPUs (AMD EPYC).", "Together these used 4.2 vCPU-hours."]}}